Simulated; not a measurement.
{"formula": "Cs2Rb2ZnAs2", "space_group": "R-3m", "property": "band gap", "method": {"name": "HSE06, without phonons or spin–orbit coupling, but for the values that name the coupling", "program": "dft", "known_error": "In our tests on 150 semiconductors to which it gave 1 to 4 eV, HSE06 missed the measured gap by 0.3 eV on average, and was up to about 1 eV too narrow in ionic ones."}, "notes": ["Coordinates of k are in the reciprocal axes of the conventional cell."], "values": {"band_gap_eV": 1.26, "gap_type": "indirect", "valence_top_at": "zone-boundary point k = (0.5, 0, 0.5)", "conduction_bottom_at": "Γ", "least_direct_gap_eV": 1.5, "least_direct_gap_at": "Γ", "band_gap_with_spin_orbit_eV": 1.26}, "structure": {"cell": {"a": 5.998, "c": 28.528}, "sites": [["Cs", "6c", 0, 0, 0.207], ["Rb", "6c", 0, 0, 0.3761], ["Zn", "3a", 0, 0, 0], ["As", "6c", 0, 0, 0.08]], "relaxed_in": "r²SCAN+rVV10", "starting_structure": "a calculated one from the Open Quantum Materials Database"}, "ground_state": {"method": "r²SCAN+rVV10", "program": "dft", "energy_above_hull_meV_per_atom": 2, "band_gap_eV": 0.9, "magnetic_order": "none"}, "notes_on_the_results": {"notes": ["Spin–orbit coupling doesn't change the gap in r²SCAN on this structure, and so is taken not to change HSE06's."]}, "run_times": {"this_property": ["HSE06 single point with band energies (7 atoms, 49 k-points, bands at 3 k-points): 15 s on 16 vCPUs (AMD EPYC).", "r²SCAN single point, 2 runs (7 atoms): 7 s (32 k-points) and 13 s (196 k-points) on 4 vCPUs (Intel Xeon).", "r²SCAN single point with band energies, 2 runs (7 atoms, 32 k-points): 11 s (bands at 19 k-points) and 15 s (bands at 40 k-points) on 4 vCPUs (Intel Xeon).", "r²SCAN+SOC single point with band energies (7 atoms, 32 k-points, with a search for the band edges over many further k-points): 14 s on 16 vCPUs (Intel Xeon).", "Together these used 11 vCPU-minutes.", "Of these, the runs added for a study of the band edges with spin–orbit coupling (methods run: r²SCAN, r²SCAN+SOC) used 6.8 vCPU-minutes.", "A calculation may also rest on runs that weren't added for it."]}}